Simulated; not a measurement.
{"formula": "MnSeO4·H2O", "space_group": "C2/c", "property": "band gap", "method": {"name": "HSE06, without phonons or spin–orbit coupling", "program": "dft", "known_error": "In our tests on eight chalcogenides of divalent manganese, HSE06 missed the measured gap by 0.3 eV on average, and was about 1 eV too narrow in the one oxide."}, "notes": ["Whether the gap is direct is judged in the zone of the magnetic cell, which is twice as large as the crystal's primitive cell and folds its bands.", "Excitations within a partly filled d shell can absorb light far below this gap.", "The remaining notes are on the crystal's structure and ground state.", "r²SCAN+U can choose the wrong magnetic order, or give one to a crystal that really has none."], "values": {"band_gap_eV": 3.85, "gap_type": "indirect", "least_direct_gap_eV": 3.94, "sizes_of_the_largest_moments_within_atomic_spheres_μB": {"Mn": 4.24}}, "structure": {"cell": {"a": 7.106, "b": 8.265, "c": 7.884, "beta": 116.13}, "sites": [["Mn", "4c", 0.25, 0.25, 0], ["H", "8f", 0.0834, 0.0411, 0.7076], ["Se", "4e", 0, 0.4137, 0.25], ["O", "4e", 0, 0.8886, 0.25], ["O", "8f", 0.0119, 0.3017, 0.0836], ["O", "8f", 0.2109, 0.4695, 0.8408]], "relaxed_in": "r²SCAN+U (U = 1.7 eV on Mn)", "starting_structure": "a calculated one from the Materials Project"}, "ground_state": {"method": "r²SCAN+U", "program": "dft", "energy_above_hull_meV_per_atom": 22, "band_gap_eV": 2.72, "magnetic_order": "antiferromagnetic"}, "run_times": {"this_property": ["HSE06 single point with band energies (36 atoms, 20 k-points, bands at 6 k-points, spin-polarised): 74 s on 16 vCPUs (AMD EPYC)."]}}